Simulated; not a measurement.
{"formula": "Sn5GeSb4", "space_group": "I4/mmm", "property": "Mössbauer parameters", "of": {"nucleus": "121Sb"}, "method": {"name": "r²SCAN+rVV10", "program": "dft", "known_error": "In our tests its isomer shifts missed 16 measured ones by 0.5 mm/s on average, and its quadrupole couplings missed 83 measured ones of various elements, three of them Sb's, by 10% in the median."}, "notes": ["The parameters are for atoms at rest. Velocities are for the γ ray of 37.13 keV. The coupling is eQVzz, for the ground level's tabulated quadrupole moment Q of −543 mb (Stone, IAEA, INDC(NDS)-0833, 2021). A site's number counts its element's sites in the structure's order.", "The isomer shift is against InSb, from the density at the nucleus by a straight line that is fitted to the measured shifts of 16 sites. In our tests that line put InSb itself at +0.47 mm/s, and not at zero. How well it ranks similar crystals hasn't been tested.", "Spin–orbit coupling is left out, which can move the gradients at and beside Sn and Sb. In our tests it moved some heavy elements' by next to nothing, and Bi's in Bi₂Se₃ by over half."], "caution": "Some of these results are doubtful; see the notes after them.", "values": {"sites": {"Sb1": {"isomer_shift_mm_per_s": -1.33, "quadrupole_coupling_mm_per_s": -0.08}, "Sb2": {"isomer_shift_mm_per_s": -1.38, "quadrupole_coupling_mm_per_s": -0.33, "Vzz_1e21_V_per_m2": 0.76, "asymmetry": 0, "Vzz_axis": "along c (towards a neighbouring Sn)"}}, "mean_isomer_shift_mm_per_s": -1.36}, "structure": {"cell": {"a": 4.27, "c": 30.15}, "sites": [["Sn", "2a", 0, 0, 0], ["Sn", "4e", 0, 0, 0.2012], ["Sn", "4e", 0, 0, 0.4054], ["Ge", "2b", 0, 0, 0.5], ["Sb", "4e", 0, 0, 0.1005], ["Sb", "4e", 0, 0, 0.3021]], "relaxed_in": "r²SCAN+rVV10", "starting_structure": "a calculated one from the Alexandria database"}, "ground_state": {"method": "r²SCAN+rVV10", "program": "dft", "energy_above_hull_meV_per_atom": 70, "magnetic_order": "none"}, "notes_on_the_results": {"notes": ["At Sb1, a coarser mesh of k-points changes the quadrupole coupling by 0.03 mm/s.", "So its gradient, in 10²¹ V/m², isn't given as a value: Vzz = +0.177 along c (towards a neighbouring Sn) and η = 0.", "At Sb2, a coarser mesh of k-points changes the quadrupole coupling by 0.03 mm/s.", "By Löwdin's projections, Sb1's valence shell holds 1.65 s and 3.33 p electrons, of which the p orbital along the axis of Vzz holds 1.11 electrons, and the two across it 1.11 each on average; Sb2's valence shell holds 1.66 s and 3.34 p electrons, of which the p orbital along the axis of Vzz holds 1.12 electrons, and the two across it 1.11 each on average. These counts move charge from anions to cations, so they compare only between sites with like neighbours, and to about 0.03 electron. In our tests an imbalance of under 0.2 electron followed the gradient poorly. In a few test crystals an s electron was worth about −19 mm/s of shift, and a p electron +1."]}, "run_times": {"this_property": ["r²SCAN+rVV10 single point with electric field gradients, 2 runs (10 atoms): 10 s (675 k-points) and 19 s (1,600 k-points) on 16 vCPUs (AMD EPYC).", "r²SCAN+rVV10 single point (10 atoms, 324 k-points): 43 s on 4 vCPUs (Intel Xeon).", "Together these used 11 vCPU-minutes."]}}